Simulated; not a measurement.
{"formula": "Cs2KCoCl6", "space_group": "Immm", "property": "relaxed structure and formation energy", "method": {"name": "r²SCAN+U+rVV10 (U = 2.3 eV on Co)", "program": "dft", "known_error": "On oxides and halides with a U in our tests, it missed measured formation enthalpies by 0.03 eV per atom and volumes by 2% on average."}, "notes": ["A learned potential took the relaxation's first steps, and DFT finished it. No distortion of lower symmetry was looked for, except any that an order of spins or orbitals brings, so the crystal may be unstable against one.", "The hull is built from a list of measured and predicted phases of these elements, in the same method. Most of those were relaxed by a learned potential and then loosely by DFT, which in a few left the potential's cell as it was.", "The energies of the metals with a U, and of O₂, F₂ and Cl₂, each have a shift that is fitted to measured formation enthalpies.", "A label such as Cl1 counts that element's sites, in the structure's order.", "The formation energy is relative to bcc Cs, bcc K, Co's fitted energy and Cl₂'s fitted energy.", "Our list of phases has no other structure of this formula, so none was compared.", "Its gap is called direct or indirect in the zone of the magnetic cell, which is twice as large as the crystal's primitive cell and folds its bands.", "In our tests on five chlorides and bromides, the gap in r²SCAN with a U was up to 1.5 eV too narrow.", "r²SCAN+U+rVV10 can choose the wrong magnetic order, or give one to a crystal that really has none.", "With a U, an order of the d orbitals can distort a crystal far more than it really does."], "caution": "Some of these results are doubtful; see the notes after them.", "structure": {"cell": {"a": 7.448, "b": 7.493, "c": 10.633}, "sites": [["Cs", "4i", 0, 0, 0.2503], ["K", "2b", 0, 0.5, 0.5], ["Co", "2d", 0.5, 0, 0.5], ["Cl", "4j", 0.5, 0, 0.2754], ["Cl", "8n", 0.2223, 0.2764, 0]], "relaxed_in": "r²SCAN+U+rVV10 (U = 2.3 eV on Co)", "before_relaxation": {"source": "a calculated one from the Alexandria database", "space_group": "Fm-3m", "cell": {"a": 10.657}, "sites": [["Cs", "8c", 0.25, 0.25, 0.25], ["K", "4a", 0, 0, 0], ["Co", "4b", 0.5, 0.5, 0.5], ["Cl", "24e", 0.286, 0, 0]]}}, "values": {"formation_energy_eV_per_atom": -1.693, "energy_above_hull_meV_per_atom": 44, "band_gap_eV": 1.24, "gap_is_direct": false, "least_direct_gap_eV": 1.31, "density_g_per_cm3": 3.23, "volume_Å3_per_atom": 29.67, "magnetic_order": "antiferromagnetic", "kind_of_order_is_decided_in_this_method": true, "net_moment_μB_per_formula_unit": 0.0, "dimensions_of_bonding": 3, "is_polar": false, "nearest_neighbours_Å": {"Co–Cl": 2.36, "K–Cl": 2.93, "Cs–Cl": 3.73}, "neighbours": {"Cs": "12 Cl (2 at 3.73 and 10 at 3.76 Å) [CsCl₁₂ cuboctahedron]", "K": "6 Cl at 2.93 Å [KCl₆ octahedron]", "Co": "6 Cl (4 at 2.36 and 2 at 2.39 Å) [CoCl₆ octahedron]", "Cl1": "1 Co at 2.39 Å, 1 K at 2.93 Å and 4 Cs (2 at 3.73 and 2 at 3.76 Å)", "Cl2": "1 Co at 2.36 Å, 1 K at 2.93 Å and 4 Cs at 3.76 Å"}, "lowest_mixture_of_other_formulas": [{"formula": "Cs2CoCl4", "space_group": "Pnma", "share_of_atoms": 0.35, "formation_energy_eV_per_atom": -1.82, "structure_is_from": "the Materials Project"}, {"formula": "CsCoCl3", "space_group": "P6_3/mmc", "share_of_atoms": 0.25, "formation_energy_eV_per_atom": -1.615, "structure_is_from": "the Materials Project"}, {"formula": "CsCl3", "space_group": "Pnma", "share_of_atoms": 0.2, "formation_energy_eV_per_atom": -1.248, "structure_is_by_analogy": true}, {"formula": "KCl", "space_group": "Fm-3m", "share_of_atoms": 0.2, "formation_energy_eV_per_atom": -2.232, "structure_is_from": "the Materials Project"}], "energy_above_that_mixture_meV_per_atom": 44}, "notes_on_the_results": {"notes": ["The crystal's structure is within 0.1 Å of space group Fm-3m.", "The crystal's relaxation began in space group Fm-3m with 10 atoms in the primitive cell, and didn't keep that symmetry.", "Occupations of the d shells' natural orbitals, out of 1 for each spin, with U = 2.3 eV on Co: Co, majority 1.00 × 5 and minority 1.00, 0.46, 0.39, 0.09 × 2.", "The electrons with a U may settle in several states, and this is the lowest that a search found in this cell. The orbitals with a U have less symmetry than the starting structure, and the atoms were free to follow."]}, "run_times": {"relaxation_and_ground_state": ["The learned potential PET-OMat, first guess at the structure, which DFT may not use (10 atoms): 8 s on 4 vCPUs (Intel Xeon).", "r²SCAN+U+rVV10 single point, 14 runs: from 8 s (10 atoms, 32 k-points, light settings) to 73 s (10 atoms, 3×3×3 k-mesh, spin-polarised) on 4 vCPUs, summing to 6.7 min.", "r²SCAN+U+rVV10 single point, 6 runs (20 atoms, spin-polarised, light settings): from 9 s (15 k-points) to 41 s (32 k-points) on 16 vCPUs, summing to 1.9 min.", "r²SCAN+U+rVV10 search for the lowest filling of the orbitals, 3 runs (spin-polarised, light settings): from 25 s (20 atoms, 4 k-points) to 7.0 min (10 atoms, 2×2×2 k-mesh) on 4 vCPUs, summing to 9.7 min.", "r²SCAN+U+rVV10 relaxation, 2 runs (10 atoms, 3×3×3 k-mesh): 53 s (5 steps) and 6.1 min (spin-polarised, 7 steps) on 4 vCPUs.", "r²SCAN+U+rVV10 relaxation, 5 runs (spin-polarised): from 19 s (10 atoms, 3×3×3 k-mesh, 4 steps) to 1.9 min (20 atoms, 25 k-points, 7 steps) on 16 vCPUs, summing to 4.7 min.", "r²SCAN+U+rVV10 single point with band energies, 2 runs (20 atoms, 64 k-points, spin-polarised): 44 s (bands at 60 k-points) and 44 s (bands at 28 k-points) on 16 vCPUs.", "Together these used 3.7 vCPU-hours."]}}